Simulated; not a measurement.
{"formula": "NaCa2IO6", "space_group": "P2_1/c", "property": "effective masses", "method": {"name": "r²SCAN without spin–orbit coupling or phonons, as the bare bands' conductivity masses, averaged over each edge's carriers at 300 K", "program": "The DFT code and BoltzTraP2 26.3.1", "known_error": "We have no test on bands as narrow as its holes', whose masses depend strongly on the functional, and whose real carriers often hop as small polarons, while in our tests the electrons' masses of 12 semiconductors were 8% off HSE06's."}, "notes": ["A carrier's mass is the harmonic mean over directions.", "The distance to the next band is the least at one k-point, among the states within 0.1 eV of the edge.", "Coordinates of k are in the reciprocal axes of the conventional cell.", "The remaining notes are on the crystal's structure and ground state.", "The gap in r²SCAN is typically 20 to 30% too narrow, by our tests."], "structure": {"cell": {"a": 5.517, "b": 5.797, "c": 9.566, "beta": 124.07}, "sites": [["Na", "2a", 0, 0, 0], ["Ca", "4e", 0.2246, 0.0593, 0.7436], ["I", "2d", 0.5, 0, 0.5], ["O", "4e", 0.1769, 0.1749, 0.4543], ["O", "4e", 0.2636, 0.7333, 0.4276], ["O", "4e", 0.3933, 0.0565, 0.2789]], "relaxed_in": "r²SCAN", "starting_structure": "a calculated one from the Materials Project"}, "values": {"electron_mass_mₑ": 0.76, "electron_masses_by_direction_mₑ": {"along b": 0.67, "at 17° from a": 0.81, "at 17° from the normal to the ab plane": 0.82}, "electron_density_of_states_mass_mₑ": 0.73, "effective_density_of_conduction_states_at_300_K_per_cm3": 1.6e+19, "conduction_bottom_at": "Γ", "distance_to_the_next_conduction_band_eV": 0.49, "hole_mass_mₑ": 18, "hole_masses_by_direction_mₑ": {"along b": 14, "at 17° from the normal to the ab plane": 18, "at 17° from a": 22}, "hole_density_of_states_mass_mₑ": 25, "effective_density_of_valence_states_at_300_K_per_cm3": 3.1e+21, "valence_top_at": "zone-boundary point k = (0.5, 0, 0)", "distance_to_the_next_valence_band_eV": 0.0}, "ground_state": {"method": "r²SCAN", "program": "dft", "energy_above_hull_meV_per_atom": 0, "magnetic_order": "none"}, "run_times": {"this_property": ["r²SCAN single point with band energies, 5 runs (20 atoms, 36 k-points): from 10 s (bands at 63 k-points) to 27 s (bands at 130 k-points) on 16 vCPUs (AMD EPYC), summing to 1.7 min.", "r²SCAN single point with band energies (20 atoms, 36 k-points, bands at 1 k-point): 15 s on 4 vCPUs (AMD EPYC).", "BoltzTraP2, band interpolation and Boltzmann transport (20 atoms, 8 bands, 448 irreducible k-points): 9 s on 4 vCPUs (AMD EPYC).", "Together these used 29 vCPU-minutes."]}}